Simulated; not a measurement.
{"formula": "Ti3Ru5P4", "space_group": "Pm", "property": "electric field gradients and quadrupole couplings", "method": {"name": "r²SCAN", "program": "dft", "known_error": "In our tests on 74 crystals, 83 quadrupole couplings of various elements lay typically 10% from the measured ones, and within 25% four times in five, though small ones can be far off."}, "notes": ["The gradients are for atoms at rest. Vzz is the tensor's principal value of largest size. A coupling is the size of eQVzz/h, for the isotope's tabulated quadrupole moment Q (Stone, IAEA, INDC(NDS)-0833, 2021). A site's number counts its element's sites in the structure's order."], "caution": "Some of these results are doubtful; see the notes after them.", "structure": {"cell": {"a": 6.175, "b": 3.756, "c": 6.977, "beta": 90.4}, "sites": [["Ti", "1a", 0, 0, 0], ["Ti", "1a", 0.499, 0, 0.1557], ["Ti", "1b", 0.0466, 0.5, 0.6452], ["Ru", "1a", 0.3762, 0, 0.7606], ["Ru", "1a", 0.8763, 0, 0.3876], ["Ru", "1b", 0.1743, 0.5, 0.2628], ["Ru", "1b", 0.5582, 0.5, 0.4905], ["Ru", "1b", 0.6746, 0.5, 0.885], ["P", "1a", 0.2555, 0, 0.4501], ["P", "1a", 0.7503, 0, 0.6962], ["P", "1b", 0.2914, 0.5, 0.9458], ["P", "1b", 0.7907, 0.5, 0.207]], "relaxed_in": "r²SCAN", "starting_structure": "a guess, made by putting other elements into another crystal's structure, and relaxing or resizing it with learned potentials"}, "values": {"sites": {"Ti1": {"Vzz_1e21_V_per_m2": -2.8, "asymmetry": 0.1, "Vzz_axis": "at 25° to its shortest bond (to P)", "isotope": "49Ti", "quadrupole_coupling_size_MHz": 16.7, "highest_NQR_line_MHz": 3.58}, "Ti2": {"Vzz_1e21_V_per_m2": 1.97, "asymmetry": 0.49, "Vzz_axis": "along b", "isotope": "49Ti", "quadrupole_coupling_size_MHz": 11.7, "highest_NQR_line_MHz": 2.45}, "Ti3": {"Vzz_1e21_V_per_m2": -3.81, "asymmetry": 0.49, "Vzz_axis": "along c", "isotope": "49Ti", "quadrupole_coupling_size_MHz": 22.8, "highest_NQR_line_MHz": 4.76}, "Ru1": {"Vzz_1e21_V_per_m2": 3.61, "asymmetry": 0.04, "isotope": "101Ru", "quadrupole_coupling_size_MHz": 40.2, "highest_NQR_line_MHz": 12.0}, "Ru2": {"Vzz_1e21_V_per_m2": 3.16, "asymmetry": 0.52, "isotope": "101Ru", "quadrupole_coupling_size_MHz": 35.2, "highest_NQR_line_MHz": 10.1}, "Ru3": {"Vzz_1e21_V_per_m2": -4.58, "asymmetry": 0.88, "isotope": "101Ru", "quadrupole_coupling_size_MHz": 50.9, "highest_NQR_line_MHz": 13.7}, "Ru4": {"Vzz_1e21_V_per_m2": 5.2, "asymmetry": 0.38, "isotope": "101Ru", "quadrupole_coupling_size_MHz": 57.8, "highest_NQR_line_MHz": 16.9}, "Ru5": {"Vzz_1e21_V_per_m2": 3.67, "asymmetry": 0.06, "isotope": "101Ru", "quadrupole_coupling_size_MHz": 40.8, "highest_NQR_line_MHz": 12.2}, "P1": {"Vzz_1e21_V_per_m2": -2.02, "asymmetry": 0.75}, "P2": {"Vzz_1e21_V_per_m2": -1.76, "asymmetry": 0.96}, "P3": {"Vzz_1e21_V_per_m2": -0.95, "asymmetry": 0.33}, "P4": {"Vzz_1e21_V_per_m2": 1.9, "asymmetry": 0.3}}}, "ground_state": {"method": "r²SCAN", "program": "dft", "energy_above_hull_meV_per_atom": 0, "magnetic_order": "none"}, "notes_on_the_results": {"notes": ["At Ru1, Ru2, Ru3, Ru4, Ru5, P1, P2, P3 and P4, a coarser mesh of k-points may change the gradient by up to a quarter, or by 0.04 × 10²¹ V/m² where it is small.", "Where the asymmetry is near 1, Vzz's sign and axis say little."]}, "run_times": {"this_property": ["r²SCAN single point with electric field gradients, 2 runs (12 atoms): 24 s (540 k-points) and 44 s (1,176 k-points) on 16 vCPUs (AMD EPYC)."]}}